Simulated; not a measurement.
{"formula": "La2Ni7Al12", "space_group": "P-6", "property": "electric field gradients and quadrupole couplings", "method": {"name": "r²SCAN", "program": "our DFT code", "known_error": "In our tests on 74 crystals, 83 quadrupole couplings of various elements lay typically 10% from the measured ones, and within 25% four times in five, though small ones can be far off."}, "notes": ["The gradients are for atoms at rest. Vzz is the tensor's principal value of largest size. A coupling is the size of eQVzz/h, for the isotope's tabulated quadrupole moment Q (Stone, IAEA, INDC(NDS)-0833, 2021). A site's number counts its element's sites in the structure's order."], "caution": "Some of these results are doubtful; see the notes after them.", "structure": {"cell": {"a": 9.568, "c": 4.065}, "sites": [["La", "1a", 0, 0, 0], ["La", "1d", "1/3", "2/3", 0.5], ["Ni", "1e", "2/3", "1/3", 0], ["Ni", "3j", 0.0136, 0.452, 0], ["Ni", "3k", 0.2538, 0.2459, 0.5], ["Al", "3j", 0.145, 0.7592, 0], ["Al", "3j", 0.383, 0.2102, 0], ["Al", "3k", 0.0171, 0.2792, 0.5], ["Al", "3k", 0.5493, 0.4181, 0.5]], "relaxed_in": "r²SCAN", "starting_structure": "a calculated one from the Alexandria database"}, "values": {"sites": {"La1": {"Vzz_1e21_V_per_m2": -3.75, "asymmetry": 0.0, "isotope": "139La", "quadrupole_coupling_size_MHz": 18.7, "highest_NQR_line_MHz": 4.0}, "La2": {"Vzz_1e21_V_per_m2": -8.99, "asymmetry": 0.0, "isotope": "139La", "quadrupole_coupling_size_MHz": 44.8, "highest_NQR_line_MHz": 9.6}, "Ni1": {"Vzz_1e21_V_per_m2": null}, "Ni2": {"Vzz_1e21_V_per_m2": 2.23, "asymmetry": 0.22, "isotope": "61Ni", "quadrupole_coupling_size_MHz": 8.73, "highest_NQR_line_MHz": 4.4}, "Ni3": {"Vzz_1e21_V_per_m2": 1.84, "asymmetry": 0.12, "isotope": "61Ni", "quadrupole_coupling_size_MHz": 7.22, "highest_NQR_line_MHz": 3.62}, "Al1": {"Vzz_1e21_V_per_m2": 0.73, "asymmetry": 0.31, "Vzz_axis": "at right angles to c (towards a neighbouring Ni)", "isotope": "27Al", "quadrupole_coupling_size_MHz": 2.57, "highest_NQR_line_MHz": 0.758}, "Al2": {"Vzz_1e21_V_per_m2": -1.55, "asymmetry": 0.83, "Vzz_axis": "at right angles to c", "isotope": "27Al", "quadrupole_coupling_size_MHz": 5.5, "highest_NQR_line_MHz": 1.5}, "Al3": {"Vzz_1e21_V_per_m2": -1.44, "asymmetry": 0.71, "Vzz_axis": "at right angles to c (towards a neighbouring Al)", "isotope": "27Al", "quadrupole_coupling_size_MHz": 5.1, "highest_NQR_line_MHz": 1.42}, "Al4": {"Vzz_1e21_V_per_m2": -1.33, "asymmetry": 0.9, "Vzz_axis": "along c", "isotope": "27Al", "quadrupole_coupling_size_MHz": 4.7, "highest_NQR_line_MHz": 1.27}}}, "ground_state": {"method": "r²SCAN", "program": "our DFT code", "energy_above_hull_meV_per_atom": 70, "magnetic_order": "none"}, "notes_on_the_results": {"notes": ["In 10²¹ V/m², Vzz comes out as −0.31 (asymmetry 0.00) at Ni1. That isn't given as a value, since it changes much with the k-points.", "By Löwdin's projections, Al2's p orbital along the axis of Vzz holds 0.83 electrons, and the two across it 0.76 each on average; Al3's p orbital along the axis of Vzz holds 0.86 electrons, and the two across it 0.76 each on average; Al4's p orbital along the axis of Vzz holds 0.82 electrons, and the two across it 0.72 each on average. These counts move charge from anions to cations, so they compare only between sites with like neighbours, and to about 0.03 electron. In our tests an imbalance of under 0.2 electron followed the gradient poorly.", "The gradient at Ni2 and Ni3 is less sure than the known error says. In our repeats of gradients over 0.3 × 10²¹ V/m² that passed our other checks, our DFT code's and VASP's sizes differed by over a quarter at 17 of 48 sites of Ni and 12 of 44 of Ir, against 4% of all others.", "At La1, La2, Ni2 and Ni3, a coarser mesh of k-points may change the gradient by up to a quarter, or by 0.04 × 10²¹ V/m² where it is small.", "Where the asymmetry is near 1, Vzz's sign and axis say little."]}, "run_times": {"this_property": ["Our DFT code, r²SCAN single point with electric field gradients, 2 runs (21 atoms): 21 s (324 k-points) and 32 s (784 k-points) on 16 vCPUs (AMD EPYC).", "Our DFT code, r²SCAN single point (21 atoms, 324 k-points): 27 s on 16 vCPUs (AMD EPYC).", "Together these used 21 vCPU-minutes."]}}